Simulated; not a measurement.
{"formula": "SrFeAl4", "space_group": "Pmma", "property": "magnetic moments under pressure", "method": {"name": "r²SCAN, from cells of slightly less and more volume with the shape and atoms relaxed, at 0 K", "program": "dft", "known_error": "In our tests of r²SCAN on three strongly magnetic metals, the net moment's fall with pressure was within 12% of the measured one in two of them, but three times too small in YFe₂, and in 29 crystals whose d ln m/d ln V was 1 or more, another meta-GGA found no magnetic order in half, and typically differed by a factor of two in the rest."}, "notes": ["The remaining notes are on the crystal's structure and ground state.", "r²SCAN puts the magnetic metals Cr, Fe and Co too low in energy beside many of their compounds, so one that has been made can seem unstable, most of all where that element is among its competing phases.", "r²SCAN can give a metal moments that are too large, or that the real one lacks, and can choose the wrong order."], "structure": {"cell": {"a": 7.909, "b": 3.949, "c": 7.438}, "sites": [["Sr", "2e", 0.25, 0, 0.397], ["Fe", "2e", 0.25, 0, 0.8294], ["Al", "2a", 0, 0, 0], ["Al", "2f", 0.25, 0.5, 0.0513], ["Al", "4j", 0.0712, 0.5, 0.7312]], "relaxed_in": "r²SCAN", "starting_structure": "a calculated one from the Alexandria database"}, "values": {"log_moment_slope_with_log_volume": 1.21, "hydrostatic_bulk_modulus_GPa": 54.3}, "ground_state": {"method": "r²SCAN", "program": "dft", "energy_above_hull_meV_per_atom": 50, "magnetic_order": "antiferromagnetic"}, "notes_on_the_results": {"notes": ["With 2% less and more volume (steps of 0.02 in ln V), and the shape and atoms relaxed, in the same magnetic order, the pressure changes by +1.14 and −1.04 GPa, which is a bulk modulus of 54.3 GPa. Each 1% of volume changes a by 0.26%, b by 0.18% and c by 0.56%.", "The integral of the spin density's size, which is 0.37 μB per atom, changes by −2.39% when squeezed and by +2.46% when stretched, so d ln m/d ln V is 1.21."]}, "run_times": {"this_property": ["r²SCAN relaxation in a fixed cell, 6 runs (24 atoms, 210 k-points, spin-polarised): from 50 s (2 steps) to 2.0 min (4 steps) on 16 vCPUs (Intel Xeon), summing to 8.8 min."]}}